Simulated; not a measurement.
{"formula": "Zr3CoSi3", "space_group": "C2/m", "property": "altermagnetism and spin splitting", "method": {"name": "r²SCAN", "program": "dft", "known_error": "Its classing of a given order agreed with a second analysis for all 137 antiferromagnets in our tests, so it is as sure as the calculated order and structure."}, "notes": ["The remaining notes are on the crystal's structure and ground state.", "r²SCAN can give a metal moments that are too large, or that the real one lacks, and can choose the wrong order."], "values": {"is_altermagnet": false, "largest_spin_moment_within_a_sphere_μB": 0.92}, "structure": {"cell": {"a": 9.902, "b": 3.865, "c": 12.876, "beta": 110.57}, "sites": [["Zr", "4i", 0.0231, 0, 0.3794], ["Zr", "4i", 0.1051, 0, 0.9195], ["Zr", "4i", 0.2464, 0, 0.2263], ["Co", "4i", 0.2596, 0, 0.589], ["Si", "4i", 0.365, 0, 0.4526], ["Si", "4i", 0.3858, 0, 0.9246], ["Si", "4i", 0.4587, 0, 0.7616]], "relaxed_in": "r²SCAN", "starting_structure": "a calculated one from the Alexandria database"}, "ground_state": {"method": "r²SCAN", "program": "dft", "energy_above_hull_meV_per_atom": 0, "magnetic_order": "antiferromagnetic"}, "notes_on_the_results": {"notes": ["In the calculated order, spins are parallel out to 3.86 Å, and opposed in all of the Co–Co pairs at 4.84 Å and in all at 5.31 Å. The real crystal's pattern can be another.", "It isn't an altermagnet, since a translation takes one spin's atoms to the other's, which makes the two spins' bands the same at every k-point. None of the orders that were searched is one."]}}